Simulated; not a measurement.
{"formula": "Ba3FeSbO7", "space_group": "I4mm", "property": "dielectric response", "method": {"name": "r²SCAN+U (U = 2.5 eV on Fe) finite displacements for the vibrations and the Born charges, by forces and Berry phases, and HSE06 perturbation theory for the electronic permittivity, at 0 K, in its magnetic order and averaged over that order's domains", "program": "dft", "known_error": "In our tests of this method on magnetic insulators in which HSE06 gave a value, most of them with a U, the electronic permittivity was typically 5% from the measured one (12 crystals, whose mean errors reached 10%), and the static one typically 7% (15, many measured at room temperature, whose mean errors reached 21%)."}, "notes": ["The indices and the reflectance, at normal incidence, hold well below the gap and above the vibrations, and the polarisability is by Clausius and Mossotti's relation. A single permittivity is a mean over directions, and the single index and the reflectance follow from the mean electronic permittivity. The principal indices are listed lowest first, and the birefringence is their spread.", "Tensors have x along a and y in the plane of a and b, and a Born tensor is that of the atom at its site's listed position, with a row for each direction of the field. An element's sites are numbered in the structure's order.", "The listed frequencies are harmonic, at Γ and transverse, with each degenerate set given once. Stability away from Γ wasn't calculated.", "The static permittivity is for a cell that keeps its shape, so it leaves out any part from a piezoelectric strain.", "The values leave out spin–orbit coupling.", "The remaining notes are on the crystal's structure and ground state.", "In our tests on oxides, the gap in r²SCAN with a U missed measured ones by 0.5 eV on average, and was about as often too wide as too narrow.", "r²SCAN+U can choose the wrong magnetic order, or give one to a crystal that really has none."], "caution": "Some of these results are doubtful; see the notes after them.", "values": {"static_permittivity": 17.7, "electronic_permittivity": 4.19, "ionic_permittivity": 13.6, "refractive_index": 2.05, "principal_refractive_indices": [2.007, 2.068, 2.068], "birefringence": 0.061, "reflectance_below_the_gap": 0.118, "electronic_polarisability_Å3_per_formula_unit": 22.3, "static_permittivity_tensor": [[19.9, 0, 0], [0, 19.9, 0], [0, 0, 13.4]], "electronic_permittivity_tensor": [[4.28, 0, 0], [0, 4.28, 0], [0, 0, 4.03]], "born_charges_e": [{"site": "Ba1", "mean": 2.59, "tensor": [[2.71, 0, 0], [0, 2.71, 0], [0, 0, 2.36]]}, {"site": "Ba2", "mean": 2.74, "tensor": [[2.7, 0, 0], [0, 2.7, 0], [0, 0, 2.83]]}, {"site": "Ba3", "mean": 2.79, "tensor": [[2.57, 0, 0], [0, 2.57, 0], [0, 0, 3.23]]}, {"site": "Fe", "mean": 3.73, "tensor": [[4.25, 0, 0], [0, 4.25, 0], [0, 0, 2.69]]}, {"site": "Sb", "mean": 4.98, "tensor": [[5.48, 0, 0], [0, 5.48, 0], [0, 0, 3.97]]}, {"site": "O1", "mean": -2.4, "tensor": [[-2.04, 0, 0], [0, -2.04, 0], [0, 0, -3.12]]}, {"site": "O2", "mean": -2.1, "tensor": [[-1.91, 0, 0], [0, -1.91, 0], [0, 0, -2.46]]}, {"site": "O3", "mean": -2.26, "tensor": [[-2.13, 0, 0], [0, -2.13, 0], [0, 0, -2.51]]}, {"site": "O4", "mean": -2.63, "tensor": [[-3.78, 0, 0], [0, -2.3, 0], [0, 0, -1.8]]}, {"site": "O5", "mean": -2.42, "tensor": [[-3.84, 0, 0], [0, -1.72, 0], [0, 0, -1.69]]}], "infrared_active_frequencies_cm-1": [64, 88, 97, 129, 141, 156, 163, 180, 239, 251, 262, 268, 292, 348, 430, 457, 516, 577, 638, 694], "permittivity_that_each_adds": [0.15, 0.01, 0.9, 0.97, 0.02, 0.76, 1.56, 0.31, 1.23, 0.55, 5.22, 0.06, 0.22, 0.77, 0.1, 0.18, 0.19, 0.03, 0.27, 0.04], "other_optical_frequencies_cm-1": [264, 278], "highest_polar_longitudinal_frequency_cm-1": 716}, "structure": {"cell": {"a": 4.035, "c": 22.275}, "sites": [["Ba", "2a", 0, 0, 0], ["Ba", "2a", 0, 0, 0.1688], ["Ba", "2a", 0, 0, 0.37], ["Fe", "2a", 0, 0, 0.574], ["Sb", "2a", 0, 0, 0.777], ["O", "2a", 0, 0, 0.486], ["O", "2a", 0, 0, 0.6914], ["O", "2a", 0, 0, 0.8661], ["O", "4b", 0, 0.5, 0.0839], ["O", "4b", 0, 0.5, 0.2811]], "relaxed_in": "r²SCAN+U (U = 2.5 eV on Fe)", "starting_structure": "a calculated one, made by putting other elements into a structure from the Materials Project or the Crystallography Open Database and relaxing it with the learned potential PET-OMat"}, "ground_state": {"method": "r²SCAN+U", "program": "dft", "energy_above_hull_meV_per_atom": 2, "magnetic_order": "antiferromagnetic"}, "notes_on_the_results": {"notes": ["Those differ slightly, which adds to the error of any difference between the runs, and can by itself fail a check.", "Perturbation theory here doesn't take r²SCAN with spin, so the electronic permittivity is HSE06's, on the same structure. The field's k-mesh was a little too coarse. So HSE06's response is corrected by half of the change that PBEsol+U shows from that mesh to a converged one, since HSE06's electronic permittivity changed by about that share in our tests. Uncorrected, the mean electronic permittivity is 4.16.", "Of the 13.6 that the ions add to the mean permittivity, 5.22 comes from the vibration at 262 cm⁻¹ (kinetic energy 80% O and 10% Fe), 1.56 from that at 163 cm⁻¹ (37% Fe, 34% O and 29% Ba) and 1.23 from that at 239 cm⁻¹ (74% O and 26% Fe). The lowest vibration that adds 0.1 or more is at 64 cm⁻¹ (63% Ba, 15% Sb and 13% O), and adds 0.15. The polar vibrations' mean frequency, weighted by what each adds and taken over inverse squares, is 182 cm⁻¹.", "The lowest optical vibration's kinetic energy is 63% Ba, 15% Sb and 13% O, and the highest one's 88% O and 11% Sb.", "For comparison, the crystal was relaxed again and calculated wholly in PBEsol, with a U of 3.5 eV on Fe. Its volume there is 1.7% smaller. Its gap on the k-mesh is then 1.03 eV. That gives a mean electronic permittivity of 5.09 and a static one of 20.4, with the lowest vibration at 62 cm⁻¹. That relaxation, and any run in PBEsol with phonons or Berry phases, count in this record's times, but not in its values."]}, "run_times": {"this_property": ["r²SCAN+U finite-difference Γ-point phonons with their ground state (24 atoms, 48 k-points, spin-polarised): 5.3 min on 16 vCPUs (AMD EPYC).", "r²SCAN+U single point with Berry-phase polarisation, 31 runs (24 atoms, 5×5×5 k-mesh, spin-polarised): 21 to 71 s each on 16 vCPUs (AMD EPYC), summing to 22 min.", "HSE06 single point (24 atoms, 15 k-points, spin-polarised): 28 s on 16 vCPUs (AMD EPYC).", "HSE06 DFPT permittivity and Born charges with their ground state (24 atoms, 15 k-points, spin-polarised): 34 min on 32 vCPUs (Intel Xeon).", "PBEsol+U single point (24 atoms, 32 k-points, spin-polarised): 21 s on 4 vCPUs (AMD EPYC).", "PBEsol+U single point, 2 runs (24 atoms, spin-polarised): 14 s (100 k-points) and 15 s (128 k-points) on 16 vCPUs (AMD EPYC).", "PBEsol+U single point with band energies, 4 runs (24 atoms, spin-polarised): from 27 s (128 k-points, bands at 30 k-points) to 38 s (128 k-points, bands at 49 k-points) on 16 vCPUs (AMD EPYC), summing to 2.1 min.", "PBEsol+U DFPT permittivity and Born charges with their ground state (24 atoms, 15 k-points, spin-polarised): 95 s on 16 vCPUs (AMD EPYC).", "PBEsol+U DFPT permittivity and Born charges with their ground state (24 atoms, 64 k-points, further k-points of its own for the field's response, spin-polarised): 67 s on 16 vCPUs (AMD EPYC).", "PBEsol+U relaxation (24 atoms, 32 k-points, spin-polarised, 7 steps): 23 s on 16 vCPUs (AMD EPYC).", "PBEsol+U DFPT Γ-point phonons, permittivity and Born charges with their ground state (24 atoms, 64 k-points, further k-points of its own for the field's response, spin-polarised): 2.9 min on 16 vCPUs (AMD EPYC).", "Together these used 28 vCPU-hours."]}}